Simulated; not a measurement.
{"formula": "SrNbF6", "space_group": "R-3m", "property": "relaxed structure and formation energy", "method": {"name": "r²SCAN", "program": "dft", "known_error": "On oxides and halides in our tests, it missed measured formation enthalpies by 0.07 eV per atom and volumes by 1% on average. Its competing phases and elements may have used any of our builds. Put on one zero, their energies agreed within 0.13 meV per atom in nine of ten, but about one magnetic run in fifty ended in another state."}, "notes": ["DFT took every step of the relaxation. No distortion of lower symmetry was looked for, except any that an order of spins or orbitals brings, so the crystal may be unstable against one.", "The hull is built from a list of measured and predicted phases of these elements, in the same method. Most of those were relaxed by a learned potential and then loosely by DFT, which in a few left the potential's cell as it was.", "In our tests the cohesive energies of 22 transition metals missed by 0.4 eV per atom on average, and a compound carries its elements' errors in proportion.", "The formation energy is relative to fcc Sr (ferromagnetic in r²SCAN, unlike the real metal; the moments lower that metal by about 8 meV per Sr atom), bcc Nb and F₂ molecules.", "r²SCAN can choose the wrong magnetic order, or give one to a crystal that really has none."], "caution": "Some of these results are doubtful; see the notes after them.", "values": {"formation_energy_eV_per_atom": -3.62, "energy_above_hull_meV_per_atom": 62, "cohesive_energy_eV_per_atom": 5.31, "band_gap_eV": 0.73, "gap_is_direct": false, "least_direct_gap_eV": 0.84, "density_g_per_cm3": 2.89, "volume_Å3_per_atom": 21.19, "magnetic_order": "ferromagnetic", "kind_of_order_is_decided_in_this_method": false, "net_moment_μB_per_formula_unit": 1.0, "dimensions_of_bonding": 3, "is_polar": false, "nearest_neighbours_Å": {"Nb–F": 1.98, "Sr–F": 2.41}, "neighbours": {"Sr": "6 F at 2.41 Å [SrF₆ octahedron]", "Nb": "6 F at 1.98 Å [NbF₆ octahedron, angles 86 to 94°]", "F": "1 Nb at 1.98 Å and 1 Sr at 2.41 Å"}, "lowest_mixture_of_other_formulas": [{"formula": "SrNbF7", "space_group": "P2_1/m", "share_of_atoms": 0.675, "formation_energy_eV_per_atom": -3.729, "structure_is_by_analogy": true}, {"formula": "Nb2F5", "space_group": "Im-3m", "share_of_atoms": 0.175, "formation_energy_eV_per_atom": -3.022, "structure_is_from": "the Materials Project"}, {"formula": "SrF2", "space_group": "Fm-3m", "share_of_atoms": 0.15, "formation_energy_eV_per_atom": -4.24, "structure_is_from": "the Materials Project"}], "energy_above_that_mixture_meV_per_atom": 62}, "structure": {"cell": {"a": 6.337, "c": 14.621}, "sites": [["Sr", "3a", 0, 0, 0], ["Nb", "3b", 0, 0, 0.5], ["F", "18h", 0.1524, 0.8476, 0.5728]], "relaxed_in": "r²SCAN", "before_relaxation": {"source": "a calculated one, made by putting other elements into a structure from the Materials Project or the Crystallography Open Database and relaxing it with the learned potential PET-OMat", "space_group": "R-3", "cell": {"a": 6.28, "c": 15.392}, "sites": [["Sr", "3a", 0, 0, 0], ["Nb", "3b", 0, 0, 0.5], ["F", "18f", 0.0317, 0.5023, 0.2421]]}}, "notes_on_the_results": {"notes": ["The lowest orders that were compared lie within 1 meV per magnetic atom of each other, so in this method the crystal would order only below about 10 K, if at all, unless other pairs of spins couple more strongly.", "The crystal's relaxation began in space group R-3 with 8 atoms in the primitive cell, and ended within 0.03 Å of the higher symmetry of space group R-3m.", "Through its 6 F, Sr shares corners with 6 Nb. Through its 6 F, Nb shares corners with 6 Sr.", "Another structure of this formula, one from OQMD in space group Fm-3m, lies 3 meV per atom above the crystal, which counts as a tie, and has nearly the same volume.", "The magnetic order is undecided, since the lowest states are too close to rank with confidence.", "The gap depends on the order: in r²SCAN and on the same k-points, another state, with opposed spins and no net moment, has a gap that is 0.07 eV wider.", "The band gap is indirect, from a point near k = (0.33, 0.33, 0.04) to Γ. Both edges of the gap belong to the majority spin. The least direct gap within one spin lies at the zone-boundary point k = (0, 0.5, 1). Here k is in the reciprocal axes of the conventional cell.", "Without a U, the gap in r²SCAN of a compound with moments on an open d shell can be several times too narrow."]}, "run_times": {"relaxation_and_ground_state": ["The learned potential PET-MAD, first guess at the structure, which DFT may not use (8 atoms): 12 s on 4 vCPUs (Intel Xeon).", "r²SCAN single point, 6 runs (spin-polarised): from 9 s (8 atoms, 81 k-points) to 53 s (16 atoms, 98 k-points, light settings) on 4 vCPUs (AMD EPYC), summing to 1.8 min.", "r²SCAN relaxation, 3 runs (8 atoms, spin-polarised): from 18 s (8×8×8 k-mesh, 2 steps) to 2.4 min (320 k-points, 30 steps) on 16 vCPUs (AMD EPYC), summing to 3.4 min.", "r²SCAN single point, 11 runs: from 5 s (8 atoms, 196 k-points, light settings) to 16 s (8 atoms, 6×6×6 k-mesh, spin-polarised) on 4 vCPUs (AMD EPYC), summing to 1.7 min.", "r²SCAN single point, 6 runs (spin-polarised, light settings): from 8 s (16 atoms, 108 k-points) to 40 s (32 atoms, 64 k-points) on 16 vCPUs, summing to 93 s.", "r²SCAN relaxation (8 atoms, 4×4×4 k-mesh, spin-polarised, 5 steps): 14 s on 4 vCPUs (AMD EPYC).", "r²SCAN relaxation, 11 runs (spin-polarised): from 8 s (8 atoms, 6×6×6 k-mesh, 2 steps) to 2.9 min (32 atoms, 36 k-points, 27 steps) on 16 vCPUs (AMD EPYC), summing to 7.9 min.", "r²SCAN single point with band energies, 2 runs (8 atoms, 6×6×6 k-mesh, spin-polarised): 9 s (bands at 63 k-points) and 12 s (bands at 146 k-points) on 16 vCPUs (AMD EPYC).", "Together these used 3.8 vCPU-hours."]}}